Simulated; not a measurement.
{"formula": "KBr", "space_group": "Fm-3m", "property": "the optical frequencies, with the atoms that move in each", "method": {"name": "lattice dynamics at Γ, starting from the crystal as relaxed in r²SCANh", "program": "our DFT code", "run_in": "r²SCANh", "as_run": ["Our DFT code calculated the vibrations at Γ by perturbation theory in r²SCANh, for the relaxed crystal."], "in_general": "The harmonic frequencies at the zone centre of the primitive cell are calculated in the ground state's own method and magnetic order, for a metal or an insulator. They leave out the longitudinal shift, anharmonicity and the rest of the zone, so they can't show that a crystal is stable. Against 15 or more crystals' measurements, r²SCAN's and HSE06's highest frequency was typically 2 or 3% off, more if soft. Our DFT code gives the force constants, or VASP the forces on displaced atoms, from which our own scripts take them. The scripts impose the crystal's symmetry and the acoustic sum rule, and find the modes."}, "notes": ["Our DFT code calculated the vibrations at Γ by perturbation theory in r²SCANh, for the relaxed crystal."], "values": {"lowest_optical_vibration_at_Γ_in_cm⁻¹": 116, "highest_vibration_at_Γ_without_the_longitudinal_shift_in_cm⁻¹": 116}, "structure": {"cell": {"a": 6.609}, "sites": [["K", "4a", 0, 0, 0], ["Br", "4b", 0.5, 0.5, 0.5]], "relaxed_in": "r²SCANh", "starting_structure": "a measured one from the Crystallography Open Database"}, "notes_on_the_results": {"notes": ["Optical vibrations at Γ in cm⁻¹: 116 (×3). Its kinetic energy is 67% K and 33% Br. In a polar crystal these are the transverse frequencies.", "Each element's frequency in cm⁻¹, if one of its atoms moved in every primitive cell, all in step, with the other atoms held, as a root mean square over sites and directions: K 95 and Br 66. The root mean square of all the frequencies at Γ, with the three acoustic ones as zero, is 82 cm⁻¹."]}, "run_times": {"this_calculation": ["Our DFT code, r²SCANh DFPT Γ-point phonons with their ground state (2 atoms, 5×5×5 k-mesh): 30 s on 16 vCPUs (Intel Xeon)."]}}